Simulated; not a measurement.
{"formula": "PbMo(BO3)2", "space_group": "R-3", "property": "refractive index and optical absorption", "method": {"name": "r²SCAN+U by independent particles, moved to HSE06's gap, without excitons, local fields, phonons or spin–orbit coupling", "program": "dft", "known_error": "We have no test on magnets, and in our tests on 54 other crystals with direct gaps over 1.2 eV, it missed the refractive index measured below the gap by 3% on average."}, "notes": ["In a magnet one shift for all transitions is crude, and those within an ion's own shell, which colour many such crystals, are missing. With Pb, spin–orbit coupling could lower the edge by anything from almost nothing to about 1.2 eV, and no value from this spectrum is corrected for that. If p, d or f levels of Pb form a band edge, spin–orbit coupling mixes them, which can brighten a weak or forbidden transition, though not one that parity forbids.", "Spin–orbit coupling, which is left out, may change the gap and this spectrum.", "The onsets share the error of HSE06's gap. In our one test on a magnet of a 4d or 5d metal HSE06's gap was about 2 eV wider than the measured one, and in 44 magnetic insulators of 3d metals it missed by 0.7 eV on average.", "Coordinates of k are in the reciprocal axes of the conventional cell.", "The remaining notes are on the crystal's structure and ground state.", "The gap in r²SCAN+U may be too narrow, but a U on Mo or W can also open a gap in a crystal that is really a metal.", "r²SCAN+U can choose the wrong magnetic order, or give one to a crystal that really has none."], "caution": "Some of these results are doubtful; see the notes after them.", "values": {"refractive_index_at_long_wavelengths": 2.13, "electronic_permittivity": 4.52, "refractive_index_at_589_nm": 2.17, "refractive_index_at_589_nm_by_polarisation": {"across c": 2.2, "along c": 2.11}, "birefringence_at_long_wavelengths": 0.114, "birefringence_at_589_nm": 0.087, "abbe_number": null, "onset_of_direct_absorption_at_1_per_μm_eV": 1.79, "onset_above_band_gap_eV": 0.32, "onset_of_direct_absorption_at_10_per_μm_eV": 4.16, "direct_absorption_at_589_nm_per_μm": 6.4, "efficiency_of_an_ideal_solar_cell_0.5_μm_thick_by_direct_absorption_percent": 16.7}, "structure": {"cell": {"a": 4.961, "c": 16.824}, "sites": [["Pb", "3a", 0, 0, 0], ["Mo", "3b", 0, 0, 0.5], ["B", "6c", 0, 0, 0.2359], ["O", "18f", 0.0338, 0.419, 0.9046]], "relaxed_in": "r²SCAN+U (U = 2.7 eV on Mo)", "starting_structure": "a calculated one from the Alexandria database"}, "ground_state": {"method": "r²SCAN+U", "program": "dft", "energy_above_hull_meV_per_atom": 42, "magnetic_order": "ferromagnetic", "kind_of_order_is_decided_in_this_method": false}, "notes_on_the_results": {"notes": ["Every transition is moved up by 0.33 eV, which makes the least direct gap 1.79 eV, as in HSE06. The band gap in HSE06 is 1.47 eV, and without phonons nothing is absorbed between the two.", "The transition across r²SCAN+U's least direct gap, at a point near k = (0.69, −0.39, 0.39), is weak: its Kane energy 2|p|²/m is 0.17 eV, as a mean over polarisations (0.25 across c and 0.00 along c). No transition at that point up to 3.0 eV higher has a mean Kane energy of 1 eV.", "The polarisations' onsets lie close together: their spread, from where one reaches 1 per μm to where all do, is 0.05 eV.", "Up to 9 eV, the mean ε₂, smoothed by 0.1 eV, has 5 peaks, of which the lowest in energy and the most prominent are 1.2 at 2.1 eV, 3.1 at 5.0 eV, 5.2 at 7.2 eV and 5.1 at 8.4 eV.", "Light of 589 nm lies above the direct gap, so the index there is the real part of a complex one, which we haven't tested and which can change fast with the wavelength. The mean index doesn't rise from 656 nm to 486, where it is 2.26 and 2.12, so it has no Abbe number.", "Sunlight (AM1.5G) offers 30.1 mA/cm² above the band gap of 1.47 eV, of which a film 500 nm thick on a mirror, with no reflection at its front, absorbs 15.8 by direct transitions. With only the radiative loss of a perfect absorber with that gap, a film's efficiency would be 16.7%. With so indirect a gap a real film also absorbs with a phonon's help, as silicon does, and could be far more efficient.", "HSE06 can hold up moments and open a false gap in a compound of a 4d or 5d metal that is really a metal, as many ruthenates and molybdates are.", "The remaining notes are on the crystal's structure and ground state.", "The magnetic order is undecided, since the lowest states are too close to rank with confidence.", "The gap depends on the order: in r²SCAN+U and on the same k-points, another state, with opposed spins and no net moment, has a gap that is 0.20 eV wider."]}, "run_times": {"this_property": ["HSE06 single point with band energies, 2 runs (10 atoms, 81 k-points, bands at 5 k-points, spin-polarised): 36 to 63 s each on 16 vCPUs (Intel Xeon).", "PBEsol+U single point, 2 runs (10 atoms, 25 k-points, spin-polarised): 4 to 5 s each on 4 vCPUs (Intel Xeon).", "PBEsol+U search for the lowest filling of the orbitals (10 atoms, 25 k-points, spin-polarised, light settings): 14 s on 4 vCPUs (Intel Xeon).", "r²SCAN+U single point with independent-particle optics (10 atoms, 400 k-points, 69 bands, k·p interpolation between the k-points, spin-polarised): 25 s on 16 vCPUs (Intel Xeon).", "r²SCAN+U single point with independent-particle optics (10 atoms, 400 k-points, 1 k-point for the optics, 19 empty bands, spin-polarised): 14 s on 16 vCPUs (Intel Xeon).", "Together these used 38 vCPU-minutes."]}}